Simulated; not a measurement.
{"formula": "CsCePdS3", "space_group": "P2_1/m", "property": "Bader charges", "method": {"name": "r²SCAN+rVV10, with Bader's analysis of the density", "program": "our DFT code", "known_error": "In our tests on over 100 crystals, our DFT code's and VASP's mean charges of an element differed by 0.01 e in the median, and by about 0.3 e at most, in perchlorates, where our DFT code's match a calculation with all the electrons."}, "notes": ["Sites are numbered by element in the order of the structure's list, and are given only where an element's atoms differ by 0.05 e or more.", "A Bader charge is not an oxidation state: in a salt it's usually smaller, and in an alloy it also counts how the atoms share the space.", "Our own script averages the atoms' charges, and gives any maximum of the density on a bond between two like atoms of a non-metal or metalloid to those atoms.", "Electrons between the atoms, as in an electride, count as an atom's unless the density has a maximum there.", "The remaining notes are on the crystal's structure and ground state.", "r²SCAN leaves the 4f electron of trivalent Ce at the Fermi level, which can make an insulator a metal. A partly filled 4f shell has several states in r²SCAN, and a calculation can end in one that is up to 0.1 eV per atom above the lowest."], "values": {"mean_charges_e": {"Cs": 0.81, "Ce": 1.92, "Pd": 0.18, "S": -0.97}, "charges_of_unlike_sites_e": {"S1": -1.06, "S2": -1.15, "S3": -0.7}, "mean_basin_volumes_Å3": {"Cs": 36.8, "Ce": 18.6, "Pd": 18.5, "S": 30.0}}, "structure": {"cell": {"a": 9.058, "b": 4.135, "c": 9.677, "beta": 110.61}, "sites": [["Cs", "2e", 0.2172, 0.25, 0.253], ["Ce", "2e", 0.6881, 0.25, 0.1529], ["Pd", "2e", 0.0893, 0.25, 0.5802], ["S", "2e", 0.1261, 0.25, 0.8623], ["S", "2e", 0.5221, 0.25, 0.8507], ["S", "2e", 0.8023, 0.25, 0.4526]], "relaxed_in": "r²SCAN+rVV10", "starting_structure": "a calculated one from the Alexandria database"}, "ground_state": {"method": "r²SCAN+rVV10", "program": "our DFT code", "energy_above_hull_meV_per_atom": 89, "magnetic_order": "none"}, "notes_on_the_results": {"notes": ["The basins leave out 3% of the cell, where the density is under 0.001 electrons per bohr³."]}, "run_times": {"this_property": ["Our DFT code, r²SCAN+rVV10 single point with Bader charges (12 atoms, 270 k-points): 1.9 min on 16 vCPUs (Intel Xeon)."]}}